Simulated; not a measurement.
{"formula": "YFeGe3", "space_group": "I4mm", "property": "relaxed structure and formation energy", "method": {"name": "r²SCAN", "program": "dft", "known_error": "On magnetic metals in our tests, it missed measured formation enthalpies by 0.08 eV per atom and volumes by 2% on average. Its competing phases and elements may have used any of our builds. Put on one zero, their energies agreed within 0.13 meV per atom in nine of ten, but about one magnetic run in fifty ended in another state."}, "notes": ["A learned potential took the relaxation's first steps, and DFT finished it. No distortion of lower symmetry was looked for, except any that an order of spins or orbitals brings, so the crystal may be unstable against one.", "The hull is built from a list of measured and predicted phases of these elements, in the same method. Most of those were relaxed by a learned potential and then loosely by DFT, which in a few left the potential's cell as it was.", "In our tests the cohesive energies of 22 transition metals missed by 0.4 eV per atom on average, and a compound carries its elements' errors in proportion.", "The states at the Fermi level are averaged over about 0.1 eV.", "A label such as Ge1 counts that element's sites, in the structure's order.", "The formation energy is relative to hcp Y (ferromagnetic in r²SCAN, unlike the real metal; the moments lower that metal by about 40 meV per Y atom), ferromagnetic bcc Fe and diamond Ge.", "r²SCAN puts the magnetic metals Cr, Fe and Co too low in energy beside many of their compounds, so one that has been made can seem unstable, most of all where that element is among its competing phases. In our tests, the formation energies of CoSb, Co₂P, Zr₂Co, HfCo₂, FeGe, FeSi and Cr₃Si lay about 0.1 to 0.2 eV per atom above measured ones, but those of Pt's alloys with Cr or Fe (CrPt₃, FePt, FePt₃ and Fe₃Pt) lay about as far below."], "caution": "Some of these results are doubtful; see the notes after them.", "structure": {"cell": {"a": 4.244, "c": 9.851}, "sites": [["Y", "2a", 0, 0, 0], ["Fe", "2a", 0, 0, 0.331], ["Ge", "2a", 0, 0, 0.5568], ["Ge", "4b", 0, 0.5, 0.2399]], "relaxed_in": "r²SCAN", "before_relaxation": {"source": "a calculated one from the Alexandria database", "space_group": "I4mm", "cell": {"a": 4.263, "c": 9.908}, "sites": [["Y", "2a", 0, 0, 0], ["Fe", "2a", 0, 0, 0.3339], ["Ge", "2a", 0, 0, 0.5595], ["Ge", "4b", 0, 0.5, 0.2424]]}}, "values": {"formation_energy_eV_per_atom": -0.346, "energy_above_hull_meV_per_atom": 97, "cohesive_energy_eV_per_atom": 4.43, "band_gap_eV": 0.0, "states_at_fermi_level_per_eV_per_atom": 0.41, "unenhanced_sommerfeld_coefficient_mJ_per_K2_per_mol_of_atoms": 0.96, "density_g_per_cm3": 6.79, "volume_Å3_per_atom": 17.74, "magnetic_order": "ferromagnetic", "kind_of_order_is_decided_in_this_method": false, "net_moment_μB_per_formula_unit": 0.54, "dimensions_of_bonding": 3, "is_polar": true, "nearest_neighbours_Å": {"Fe–Ge": 2.22, "Y–Ge": 3.05}, "neighbours": {"Y": "12 Ge (4 at 3.05, 4 at 3.18 and 4 at 3.33 Å) and 5 Fe (1 at 3.26 and 4 at 3.43 Å)", "Fe": "5 Ge (1 at 2.22 and 4 at 2.30 Å) and 5 Y (1 at 3.26 and 4 at 3.43 Å)", "Ge1": "1 Fe at 2.22 Å, 4 Ge at 2.78 Å and 4 Y at 3.05 Å", "Ge2": "2 Fe at 2.30 Å (134° apart), 6 Ge (2 at 2.78 and 4 at 3.00 Å) and 4 Y (2 at 3.18 and 2 at 3.33 Å)"}, "lowest_mixture_of_other_formulas": [{"formula": "YFe2Ge2", "space_group": "I4/mmm", "share_of_atoms": 0.5, "formation_energy_eV_per_atom": -0.473, "structure_is_from": "the Materials Project"}, {"formula": "Y3Ge5", "space_group": "Fdd2", "share_of_atoms": 0.267, "formation_energy_eV_per_atom": -0.774, "structure_is_from": "the Materials Project"}, {"formula": "Ge", "share_of_atoms": 0.233}], "energy_above_that_mixture_meV_per_atom": 97}, "notes_on_the_results": {"notes": ["Another structure of this formula, one built by analogy with a form of YNiGe₃, in space group Cmmm, lies 35 meV per atom below the crystal. That structure has a formation energy of −0.381 eV per atom and 18.6 Å³ per atom, and is listed with 10 atoms in its primitive cell. On its own mesh of k-points, that structure's gap is zero in r²SCAN.", "The relaxed crystal is itself among the listed phases, one built by analogy with a form of CeFeGe₃.", "The magnetic order is undecided, since the lowest states are too close to rank with confidence. DFT often gives a metal weak moments that the real one lacks, so this one's may not be real."]}, "run_times": {"relaxation_and_ground_state": ["The learned potential PET-OMat, first guess at the structure, which DFT may not use (5 atoms): 7 s on 4 vCPUs (AMD EPYC).", "r²SCAN single point, 10 runs: from 5 s (5 atoms, 512 k-points, light settings) to 38 s (5 atoms, 972 k-points, spin-polarised) on 4 vCPUs (AMD EPYC), summing to 3.0 min.", "r²SCAN single point, 4 runs (spin-polarised, light settings): from 12 s (10 atoms, 256 k-points) to 42 s (20 atoms, 144 k-points) on 16 vCPUs (AMD EPYC), summing to 93 s.", "r²SCAN relaxation, 4 runs (5 atoms): from 12 s (432 k-points, 5 steps) to 34 s (400 k-points, spin-polarised, 8 steps) on 4 vCPUs (AMD EPYC), summing to 89 s.", "r²SCAN relaxation, 3 runs (10 atoms, spin-polarised): from 20 s (216 k-points, 5 steps) to 27 s (240 k-points, 5 steps) on 16 vCPUs (AMD EPYC), summing to 70 s.", "r²SCAN single point (10 atoms, 256 k-points, spin-polarised, light settings): 52 s on 4 vCPUs (AMD EPYC).", "r²SCAN relaxation (10 atoms, 240 k-points, spin-polarised, 5 steps): 5.9 min on 16 vCPUs (AMD EPYC).", "r²SCAN single point with band energies (5 atoms, 972 k-points, bands at 210 k-points, spin-polarised): 15 s on 16 vCPUs (AMD EPYC).", "Together these used 2.7 vCPU-hours."]}}